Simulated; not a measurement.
{"series": "Asymmetric tilt boundaries about [111] in Cu (fcc)", "what_changes": "the angle, and with it the boundary's planes", "about": "These values are gathered from the members' own records, and the series may have further members that aren't given here. A pair of members is compared in the methods that have both. The methods disagree on it if two put it in opposite orders, each by more than any stated margin, and it's otherwise too close to tell if one is within that margin. Signs are counted likewise. A percentage is null where the mean size is within the margin. Agreement between methods doesn't show that they're right.", "quantities": [{"quantity": "the specific resistance at 300 K, in fΩ m²", "methods_and_checks": ["Plane-wave DFT, of one flat boundary in a small repeat, which r²SCAN relaxed from learned potentials' proposals. A resistance is from the Landauer transmission, and leaves out the perfect crystals' ballistic one. This method missed its lab check. As a share of what measured polycrystals show for each boundary crossed, which is itself uncertain by up to twofold, the median resistance of three to five clean general boundaries was about 110% in Al, 30% in Cu and 30% in Ni. Against less certain measurements it was about 110% in Ag, 50% in Au and 90% in Mo. In Zn the search gave too few boundaries to compare. Earlier studies by this method missed too, as real boundaries in bulk metals resisted more than the calculated ones. These energies haven't been compared with measurements."], "members": [{"member": "asymmetric 8.9° tilt boundary about [111], (0 1 -1)/(1 5 -6)", "note": "Fewer than two of the independent searches ended on a form that r²SCAN puts within 0.03 J/m² of this one, so a lower one may well exist. A candidate that r²SCAN put 0.05 J/m² (9%) lower was set aside, since even a grain's middle had left the crystal's sites. That gain may come only from the cell's two boundaries meeting, but between thicker grains this one may spread further. Atoms in the middle between the two boundaries lie up to 0.3 Å from the crystal's sites, so the junction is strained where it meets the perfect crystals, and a longer cell may give other values.", "r²SCAN": 0.0535, "PBEsol": 0.0541, "LAK": 0.0544}, {"member": "asymmetric 19.1° tilt boundary about [111], (-1 5 -4)/(-1 2 -1)", "note": "Fewer than two of the independent searches ended on a form that r²SCAN puts within 0.03 J/m² of this one, so a lower one may well exist. A candidate that r²SCAN put 0.67 J/m² (75%) lower was set aside, since even a grain's middle had left the crystal's sites. That gain may come only from the cell's two boundaries meeting, but between thicker grains this one may spread further. Atoms in the middle between the two boundaries lie up to 0.3 Å from the crystal's sites, so the junction is strained where it meets the perfect crystals, and a longer cell may give other values. In r²SCAN, PBEsol and LAK: a crystal's potential in the slab strays from its bulk's by over 0.15 eV somewhere, so the slab may be too short.", "r²SCAN": 0.15, "PBEsol": 0.149, "LAK": 0.153}, {"member": "asymmetric 25.9° tilt boundary about [111], (-9 16 -7)/(-1 1 0)", "note": "In r²SCAN another form, within 0.01 J/m² of this one, resists 39% more.", "r²SCAN": 0.175, "PBEsol": 0.175, "LAK": 0.179}, {"member": "asymmetric 33.3° tilt boundary about [111], (-1 7 -6)/(-2 3 -1)", "r²SCAN": 0.257, "PBEsol": 0.256, "LAK": 0.267}, {"member": "asymmetric 38.2° tilt boundary about [111], (0 1 -1)/(-5 8 -3)", "r²SCAN": 0.186, "PBEsol": 0.186, "LAK": 0.191}, {"member": "asymmetric 49.1° tilt boundary about [111], (0 1 -1)/(-4 5 -1)", "note": "In r²SCAN another form, within 0.01 J/m² of this one, resists 30% more.", "r²SCAN": 0.196, "PBEsol": 0.196, "LAK": 0.203}, {"member": "asymmetric 56.4° tilt boundary about [111], (-5 9 -4)/(-18 7 11)", "note": "A candidate that r²SCAN put 0.10 J/m² (12%) lower was set aside, since even a grain's middle had left the crystal's sites. That gain may come only from the cell's two boundaries meeting, but between thicker grains this one may spread further. Atoms in the middle between the two boundaries lie up to 0.2 Å from the crystal's sites, so the junction is strained where it meets the perfect crystals, and a longer cell may give other values. In r²SCAN and PBEsol: a crystal's potential in the slab strays from its bulk's by over 0.15 eV somewhere, so the slab may be too short.", "r²SCAN": 0.151, "PBEsol": 0.15, "LAK": 0.155}], "agreement": {"margin": 0.008, "all methods": {"on_each_member's_sign": {"agree": 7, "disagree": 0}, "on_each_pair's_order": {"agree": 20, "disagree": 0, "too_close_to_tell": 1}}, "PBEsol against r²SCAN": {"on_each_member's_sign": {"agree": 7, "disagree": 0}, "on_each_pair's_order": {"agree": 20, "disagree": 0, "too_close_to_tell": 1}, "mean_difference": -0.000343, "mean_absolute_difference_as_percent_of_the_mean_size": 0.3, "mean_absolute_difference_in_changes_between_members_as_percent_of_their_mean_size": 1.1}, "LAK against r²SCAN": {"on_each_member's_sign": {"agree": 7, "disagree": 0}, "on_each_pair's_order": {"agree": 20, "disagree": 0, "too_close_to_tell": 1}, "mean_difference": 0.00484, "mean_absolute_difference_as_percent_of_the_mean_size": 2.9, "mean_absolute_difference_in_changes_between_members_as_percent_of_their_mean_size": 4.9}}}, {"quantity": "the energy, in J/m²", "methods_and_checks": ["Plane-wave DFT, of one flat boundary in a small repeat, which r²SCAN relaxed from learned potentials' proposals. A resistance is from the Landauer transmission, and leaves out the perfect crystals' ballistic one. This method missed its lab check. As a share of what measured polycrystals show for each boundary crossed, which is itself uncertain by up to twofold, the median resistance of three to five clean general boundaries was about 110% in Al, 30% in Cu and 30% in Ni. Against less certain measurements it was about 110% in Ag, 50% in Au and 90% in Mo. In Zn the search gave too few boundaries to compare. Earlier studies by this method missed too, as real boundaries in bulk metals resisted more than the calculated ones. These energies haven't been compared with measurements."], "members": [{"member": "asymmetric 8.9° tilt boundary about [111], (0 1 -1)/(1 5 -6)", "note": "Fewer than two of the independent searches ended on a form that r²SCAN puts within 0.03 J/m² of this one, so a lower one may well exist. A candidate that r²SCAN put 0.05 J/m² (9%) lower was set aside, since even a grain's middle had left the crystal's sites. That gain may come only from the cell's two boundaries meeting, but between thicker grains this one may spread further. Atoms in the middle between the two boundaries lie up to 0.3 Å from the crystal's sites, so the junction is strained where it meets the perfect crystals, and a longer cell may give other values.", "r²SCAN": 0.54, "PBEsol": 0.56, "RPBE": 0.44}, {"member": "asymmetric 19.1° tilt boundary about [111], (-1 5 -4)/(-1 2 -1)", "note": "Fewer than two of the independent searches ended on a form that r²SCAN puts within 0.03 J/m² of this one, so a lower one may well exist. A candidate that r²SCAN put 0.67 J/m² (75%) lower was set aside, since even a grain's middle had left the crystal's sites. That gain may come only from the cell's two boundaries meeting, but between thicker grains this one may spread further. Atoms in the middle between the two boundaries lie up to 0.3 Å from the crystal's sites, so the junction is strained where it meets the perfect crystals, and a longer cell may give other values. In r²SCAN, PBEsol and LAK: a crystal's potential in the slab strays from its bulk's by over 0.15 eV somewhere, so the slab may be too short.", "r²SCAN": 0.9, "PBEsol": 0.93, "RPBE": 0.73}, {"member": "asymmetric 25.9° tilt boundary about [111], (-9 16 -7)/(-1 1 0)", "note": "In r²SCAN another form, within 0.01 J/m² of this one, resists 39% more.", "r²SCAN": 0.98, "PBEsol": 1.03, "RPBE": 0.8}, {"member": "asymmetric 33.3° tilt boundary about [111], (-1 7 -6)/(-2 3 -1)", "r²SCAN": 1.01, "PBEsol": 1.05, "RPBE": 0.82}, {"member": "asymmetric 38.2° tilt boundary about [111], (0 1 -1)/(-5 8 -3)", "r²SCAN": 0.97, "PBEsol": 1.01, "RPBE": 0.79}, {"member": "asymmetric 49.1° tilt boundary about [111], (0 1 -1)/(-4 5 -1)", "note": "In r²SCAN another form, within 0.01 J/m² of this one, resists 30% more.", "r²SCAN": 0.97, "PBEsol": 1.01, "RPBE": 0.79}, {"member": "asymmetric 56.4° tilt boundary about [111], (-5 9 -4)/(-18 7 11)", "note": "A candidate that r²SCAN put 0.10 J/m² (12%) lower was set aside, since even a grain's middle had left the crystal's sites. That gain may come only from the cell's two boundaries meeting, but between thicker grains this one may spread further. Atoms in the middle between the two boundaries lie up to 0.2 Å from the crystal's sites, so the junction is strained where it meets the perfect crystals, and a longer cell may give other values. In r²SCAN and PBEsol: a crystal's potential in the slab strays from its bulk's by over 0.15 eV somewhere, so the slab may be too short.", "r²SCAN": 0.83, "PBEsol": 0.86, "RPBE": 0.67}], "agreement": {"margin": 0.03, "all methods": {"on_each_member's_sign": {"agree": 7, "disagree": 0}, "on_each_pair's_order": {"agree": 15, "disagree": 0, "too_close_to_tell": 6}}, "PBEsol against r²SCAN": {"on_each_member's_sign": {"agree": 7, "disagree": 0}, "on_each_pair's_order": {"agree": 17, "disagree": 0, "too_close_to_tell": 4}, "mean_difference": 0.0357, "mean_absolute_difference_as_percent_of_the_mean_size": 4.0, "mean_absolute_difference_in_changes_between_members_as_percent_of_their_mean_size": 6.7}, "RPBE against r²SCAN": {"on_each_member's_sign": {"agree": 7, "disagree": 0}, "on_each_pair's_order": {"agree": 15, "disagree": 0, "too_close_to_tell": 6}, "mean_difference": -0.166, "mean_absolute_difference_as_percent_of_the_mean_size": 18.7, "mean_absolute_difference_in_changes_between_members_as_percent_of_their_mean_size": 18.0}}}]}